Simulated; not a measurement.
{"formula": "Cd8Te7Se", "space_group": "F-43m", "property": "self-trapping of a carrier as a small polaron", "of": {"carrier": "electron"}, "method": {"name": "r²SCAN+rVV10 supercell at one k-point, searched from several distortions in PBEsol, with the carrier's self-interaction avoided by taking its energy from an orbital of the distorted, neutral cell and its forces from a run with a twentieth of it", "program": "VASP 6.6.1, with our DFT code for the permittivities", "known_error": "In 34 cases in oxides and halides, of which only three were free holes, it agreed with measurement on whether a carrier traps itself."}, "notes": ["A starting distortion around a single atom was calculated for Cd, and for no other element.", "Only a few of the crystal's bonds and sites were distorted, so a trap elsewhere isn't ruled out.", "The values leave out spin–orbit coupling.", "The remaining notes are on the crystal's structure and ground state.", "Without spin–orbit coupling, a narrow gap in r²SCAN+rVV10 of a compound of Sb, Te, Hg or Tl can be too wide as well as too narrow.", "With spin–orbit coupling a gap in r²SCAN+rVV10 is usually too narrow, so it needn't be nearer the real one than the gap without."], "caution": "The crystal's structure or ground state is in some doubt; see the notes after the results.", "values": {"trapping_energy_eV": 0.0}, "structure": {"cell": {"a": 12.931}, "sites": [["Cd", "16e", 0.1254, 0.1254, 0.1254], ["Cd", "16e", 0.6201, 0.6201, 0.6201], ["Te", "4a", 0, 0, 0], ["Te", "24g", 0.5011, 0.25, 0.25], ["Se", "4b", 0.5, 0.5, 0.5]], "relaxed_in": "r²SCAN+rVV10", "starting_structure": "an ordered model of a disordered alloy, made by putting other elements into a structure from the Materials Project or the Crystallography Open Database and relaxing it with the learned potential PET-OMat"}, "ground_state": {"method": "r²SCAN+rVV10", "program": "our DFT code", "energy_above_hull_meV_per_atom": 7, "magnetic_order": "none"}, "notes_on_the_results": {"notes": ["The supercell has 64 atoms, and its images lie 12.9 Å apart. In that cell, at one mean-value k-point, away from Γ, VASP relaxed two starting distortions with PBEsol, in which none bound the electron, and then the likeliest of them with r²SCAN+rVV10. In r²SCAN+rVV10, at that k-point, the undistorted cell's lowest empty orbital is 49% on Cd, 37% on Te and 15% on Se, counting only what lies within spheres about the atoms, which would miss much of it if it is s-like.", "No self-trapped electron was found. From the likeliest starting structure it spread too far to count as localised in both functionals, even when the forces that it exerts on the atoms were artificially increased. So the trapping energy is given as 0. A large polaron, wider than the cell, isn't ruled out.", "The remaining notes are on the crystal's structure and ground state.", "The ground state's band edges weren't searched for again with spin–orbit coupling, so its gap with that may be too wide."]}, "run_times": {"this_property": ["Our DFT code, r²SCAN single point, 2 runs (16 atoms): 13 s (16 k-points) and 24 s (4×4×4 k-mesh) on 4 vCPUs (AMD EPYC).", "Our DFT code, r²SCAN single point with band energies, 2 runs (16 atoms, 16 k-points): 15 s (bands at 2 k-points) and 37 s (bands at 22 k-points) on 4 vCPUs (AMD EPYC).", "Our DFT code, r²SCAN DFPT Γ-point phonons, permittivity and Born charges with their ground state (16 atoms, 4×4×4 k-mesh, 6×6×6 k-mesh for the density and further k-points of its own for the field's response): 3.1 min on 16 vCPUs (AMD EPYC)."]}}